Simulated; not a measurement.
{"formula": "Mn2Am3Sb3O14", "space_group": "R-3m", "property": "refractive index and optical absorption", "method": {"name": "r²SCAN+U by independent particles, moved to HSE06's gap, without excitons, local fields, phonons or spin–orbit coupling", "program": "dft", "known_error": "In our test on PbTe, whose gap spin–orbit coupling nearly closes, this method falsely made it a solar cell of 28% efficiency."}, "notes": ["Spin–orbit coupling, which is left out, splits a partly filled f shell, and may change the gap and this spectrum markedly.", "HSE06 can hold up moments and open a false gap in a compound that is really a metal, as many with one d electron or a mixed valence are.", "The onsets share the error of HSE06's gap. We have no test on such magnets, and in our tests on four magnetic dioxides of actinides HSE06 missed the measured gap by 0.3 eV on average.", "Coordinates of k are in the reciprocal axes of the conventional cell.", "The remaining notes are on the crystal's structure and ground state.", "Nearly all the compounds of Am from which the hull is built are copies of like elements' compounds, so a missing competing phase is likelier than usual.", "A partly filled 5f shell has several states in r²SCAN, and a calculation can end in one that is up to 0.1 eV per atom above the lowest, with another gap and another ranking of the magnetic orders. In our tests against measurement, r²SCAN bound trivalent americium too weakly, by about 0.8 eV for each Am atom, and tetravalent by 0.4. So it can make americium divalent where it really isn't.", "The ground state's moments on americium are the spins alone, without the orbital moments that spin–orbit coupling brings. In trivalent americium, the usual kind, the orbital moment cancels the spin, so americium may really have no moment.", "r²SCAN puts the filled 5f levels of americium too high and the empty ones too low, so the real gap may be much wider than r²SCAN's, as it was by 1.5 to 2 eV in our tests of three dioxides.", "The ground state's two gaps alone don't show whether spin–orbit coupling has inverted the bands.", "With spin–orbit coupling a gap in r²SCAN+U is usually too narrow, unless the bands are inverted, so it needn't be nearer the real one than the gap without.", "r²SCAN+U can choose the wrong magnetic order, or give one to a crystal that really has none."], "caution": "Some of these results are doubtful; see the notes after them.", "structure": {"cell": {"a": 7.484, "c": 17.581}, "sites": [["Mn", "3a", 0, 0, 0], ["Mn", "3b", 0, 0, 0.5], ["Am", "9d", 0.5, 0, 0.5], ["Sb", "9e", 0.5, 0, 0], ["O", "6c", 0, 0, 0.1158], ["O", "18h", 0.133, 0.867, 0.6854], ["O", "18h", 0.1491, 0.8509, 0.4433]], "relaxed_in": "r²SCAN+U (U = 1.7 eV on Mn)", "starting_structure": "a guess, made by putting other elements into another crystal's structure, with its cell estimated from like compounds, by learned potentials and a fit to DFT's volumes"}, "values": {"refractive_index_at_long_wavelengths": 2.07, "electronic_permittivity": 4.3, "refractive_index_at_589_nm": 2.25, "refractive_index_at_589_nm_by_polarisation": {"across c": 2.3, "along c": 2.15}, "birefringence_at_long_wavelengths": 0.052, "birefringence_at_589_nm": 0.147, "abbe_number": null, "onset_of_direct_absorption_at_1_per_μm_eV": 2.23, "onset_above_band_gap_eV": 0.03, "onset_of_direct_absorption_at_10_per_μm_eV": 2.73, "direct_absorption_at_589_nm_per_μm": 0, "efficiency_of_an_ideal_solar_cell_0.5_μm_thick_by_direct_absorption_percent": 17.4}, "ground_state": {"method": "r²SCAN+U", "program": "dft", "energy_above_hull_meV_per_atom": 0, "magnetic_order": "ferrimagnetic"}, "notes_on_the_results": {"notes": ["Spin–orbit coupling takes much of r²SCAN+U's gap, so this spectrum, which lacks it, may be far from the real one.", "Every transition is moved up by 1.57 eV, which makes the least direct gap 2.23 eV, as in HSE06. The band gap in HSE06 is 2.20 eV, and without phonons nothing is absorbed between the two.", "The transition across r²SCAN+U's least direct gap, at a point near k = (0.28, 0, 0.44), is forbidden or nearly so: its Kane energy 2|p|²/m is under 0.01 eV. No transition at that point up to 3.0 eV higher has a mean Kane energy of 1 eV.", "The polarisations' onsets lie close together: their spread, from where one reaches 1 per μm to where all do, is 0.02 eV.", "Up to 9 eV, the mean ε₂, smoothed by 0.1 eV, has peaks of 1.1 at 2.4 eV and 1.6 at 2.8 eV.", "The mean index rises by 0.0068 from 656 to 486 nm, for an Abbe number of 185.0, which doesn't count, since the crystal absorbs at or near those wavelengths.", "Sunlight (AM1.5G) offers 10.7 mA/cm² above the band gap of 2.20 eV, of which a film 500 nm thick on a mirror, with no reflection at its front, absorbs 10.0. With only the radiative loss of a perfect absorber with that gap, a film's efficiency would be 17.4%. That is as uncertain as the absorption near the edge.", "The shift exceeds the gap that it corrects, so the strength of the absorption near the edge is uncertain. Where that absorption is strong, the index is uncertain too, even at long wavelengths. In a magnet one shift for all transitions is crude, and those within an ion's own shell, which colour many such crystals, are missing. With Am, spin–orbit coupling could lower the edge by anything from almost nothing to about 1.2 eV, and no value from this spectrum is corrected for that. If p, d or f levels of Am and Sb form a band edge, spin–orbit coupling mixes them, which can brighten a weak or forbidden transition, though not one that parity forbids. r²SCAN+U misplaces the f levels of Am, so the transitions from or to them are unreliable."]}, "run_times": {"this_property": ["HSE06 single point with band energies, 2 runs (22 atoms, 3×3×3 k-mesh, bands at 4 k-points, spin-polarised): 4.3 to 4.9 min each on 16 vCPUs (Intel Xeon).", "PBEsol+U single point, 2 runs (22 atoms, 2×2×2 k-mesh, spin-polarised): 18 to 26 s each on 4 vCPUs (Intel Xeon).", "PBEsol+U search for the lowest filling of the orbitals (22 atoms, 2×2×2 k-mesh, spin-polarised, light settings): 31 s on 4 vCPUs (Intel Xeon).", "r²SCAN+U single point with independent-particle optics, 2 runs (22 atoms, 196 k-points, spin-polarised): 36 s (1 k-point for the optics, 75 empty bands) and 19 min (109 empty bands, k·p interpolation between the k-points) on 16 vCPUs.", "Together these used 7.8 vCPU-hours."]}}